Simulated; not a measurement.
{"formula": "Bi2ScCrO6", "space_group": "P2_1/c", "property": "magnetic ground state among collinear orders", "method": {"name": "r²SCAN+U (U = 1 eV on Cr)", "program": "dft", "known_error": "On oxides and halides with a U in our tests, it told rightly whether a magnet has a net moment or is an antiferromagnet in 158 of 184, missed measured ordered moments by 0.3 μB on average, and gave an order to 10 of 11 that really have none. Its competing phases and elements may have used one too. Put on one zero, their energies agreed within 0.13 meV per atom in nine of ten, but about one magnetic run in fifty ended in another state."}, "notes": ["The moments are spins alone, and a site's is that within a sphere whose radius is about 0.4 of its atom's shortest bond.", "The values with spin–orbit coupling rest on a further run, with no atom moved and the spins started along c. All the others leave it out.", "In our tests on oxides, the gap in r²SCAN with a U missed measured ones by 0.5 eV on average, and was about as often too wide as too narrow.", "With spin–orbit coupling a gap in r²SCAN+U is usually too narrow, so it needn't be nearer the real one than the gap without."], "caution": "Some of these results are doubtful; see the notes after them.", "values": {"magnetic_order": "antiferromagnetic", "kind_of_order_is_decided_in_this_method": true, "net_moment_μB_per_formula_unit": 0.0, "site_moments_μB": {"Cr": [2.44, -2.44]}, "with_spin_orbit": {"sizes_of_spin_moments_μB": {"Cr": 2.44}}, "without_it_on_the_same_k_points": {"sizes_of_spin_moments_μB": {"Cr": 2.44}}, "list_of_orders": [{"order": "the ground state's order (spins opposed in none of the Cr–Cr pairs at 5.47 Å, all at 5.59 Å and none at 5.72 Å)", "energy_meV_per_magnetic_atom": -1.9}, {"order": "spins opposed in none of the Cr–Cr pairs at 5.47 Å, half at 5.59 Å and all at 5.72 Å", "energy_meV_per_magnetic_atom": -1.5}, {"order": "spins opposed in all of the Cr–Cr pairs at 5.47 Å, half at 5.59 Å and all at 5.72 Å", "energy_meV_per_magnetic_atom": -1.2}, {"order": "spins opposed in none of the Cr–Cr pairs at 5.47 Å, half at 5.59 Å and none at 5.72 Å", "energy_meV_per_magnetic_atom": -1.0}, {"order": "parallel spins", "energy_meV_per_magnetic_atom": 0}]}, "structure": {"cell": {"a": 5.471, "b": 5.72, "c": 9.595, "beta": 124.7}, "sites": [["Bi", "4e", 0.2582, 0.0453, 0.7492], ["Sc", "2a", 0, 0, 0], ["Cr", "2d", 0.5, 0, 0.5], ["O", "4e", 0.1552, 0.0291, 0.2568], ["O", "4e", 0.2451, 0.6906, 0.0476], ["O", "4e", 0.364, 0.2029, 0.0489]], "relaxed_in": "r²SCAN+U (U = 1 eV on Cr)", "starting_structure": "a calculated one from the Alexandria database"}, "ground_state": {"method": "r²SCAN+U", "program": "dft", "energy_above_hull_meV_per_atom": 34}, "notes_on_the_results": {"notes": ["By their coarse meshes of k-points, the list's energies can be several meV off.", "Spins are parallel out to 5.47 Å, and opposed in all of the Cr–Cr pairs at 5.59 Å and in none at 5.72 Å. The spins form alternating (001) layers, 3.9 Å apart.", "This is the lowest state found from nine collinear starts. The list's distances and energies, per Cr, are from rougher runs with fewer k-points, on the structure relaxed from parallel spins. With the full k-points, and relaxed only where that promised a gain, this state lies 1.9 meV per Cr below parallel spins. Relaxing this order promised next to no gain, so its structure is the one to which the parallel start relaxed. The list leaves out further states, from −0.7 up."]}}